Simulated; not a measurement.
{"formula": "Y2PdZn3Al4", "space_group": "P-4m2", "property": "orbital make-up of the electronic states", "method": {"name": "r²SCAN, with Löwdin's projections of the states", "program": "our DFT code", "known_error": "In our tests on 61 crystals, our DFT code and VASP agreed within 0.05 eV on a centre and 1 point on a share nine times in ten, but another choice of orbitals often changes a share by 10 to 60% of itself, and typically moves a centre by 0.1 eV, or by 0.3 for an early metal's d and 0.7 for a metal's p."}, "notes": ["Our DFT code projects the states on free atoms' orbitals, made orthogonal by Löwdin's method, and our own script averages over energy, so counts and shares are approximate.", "A shell's centre is the mean energy of the middle 80% of its filled states, over all its element's atoms, and its marks are the means around their 10% and 90% points. Its count includes its share of the bonds, so a formally empty shell has one too.", "In our tests against measurement (in arXiv:1505.05245 and arXiv:2007.11150), r²SCAN put the d states of Zn and Cd 1.6 to 3.2 eV too high.", "Energies are from the Fermi level, and states are counted down to −12 eV, or −17 for Y 4d, Zn 3d and Al 3p. A shell may have gaps between its marks, so its centre is a mean and needn't be a level. Weight in a distant band can pull a mark far out, and the centre too.", "Densities of states are of both spins, and are converged to about 5%, except beside narrow peaks and in dips. Those at the Fermi level are averaged over about 0.1 eV, so beside a steep edge they take in its tail.", "The rest of the states lies in shells that aren't named, such as most elements' outer s, or in no orbital, as between the atoms. Most metals' empty p shells aren't projected on, so their neighbours' counts and shares take in part of that weight.", "The d shell of Y is wide enough to take in part of the neighbours' states, so its weight in the filled states and at the Fermi level can be too high."], "values": {"filled_shells": {"Y 4d": {"electrons_per_atom": 2.3, "centre_eV": -2.08, "lower_mark_eV": -6.2, "upper_mark_eV": -0.3}, "Pd 4d": {"electrons_per_atom": 9.4, "centre_eV": -3.62, "lower_mark_eV": -4.8, "upper_mark_eV": -2.1}, "Zn 3d": {"electrons_per_atom": 9.9, "centre_eV": -7.77, "lower_mark_eV": -8.0, "upper_mark_eV": -7.4}, "Al 3p": {"electrons_per_atom": 2.7, "centre_eV": -3.02, "lower_mark_eV": -7.2, "upper_mark_eV": -0.6}}, "states_at_the_fermi_level_per_eV_per_atom": 0.39, "mean_states_per_eV_per_atom_in_ranges_from_the_fermi_level": {"−1.5 to 0 eV": 0.45, "−0.3 to 0 eV": 0.39, "0 to 0.3 eV": 0.37, "0 to 1.5 eV": 0.28}, "shares_at_the_fermi_level_percent": {"Y 4d": 43, "Al 3p": 34, "Pd 4d": 6, "Zn 3d": 1, "the rest": 16}, "states_at_the_fermi_level_per_eV_per_atom_of_its_element": {"Y 4d": 0.83, "Pd 4d": 0.22, "Zn 3d": 0.016, "Al 3p": 0.33}}, "structure": {"cell": {"a": 4.137, "c": 10.667}, "sites": [["Y", "2g", 0, 0.5, 0.2495], ["Pd", "1a", 0, 0, 0], ["Zn", "1b", 0.5, 0.5, 0], ["Zn", "2g", 0, 0.5, 0.6412], ["Al", "1c", 0.5, 0.5, 0.5], ["Al", "1d", 0, 0, 0.5], ["Al", "2g", 0, 0.5, 0.8698]], "relaxed_in": "r²SCAN", "starting_structure": "a calculated one from the Alexandria database"}, "ground_state": {"method": "r²SCAN", "program": "our DFT code", "energy_above_hull_meV_per_atom": 48, "magnetic_order": "none"}, "notes_on_the_results": {"notes": ["Within 1.5 eV of the Fermi level the density of states, per eV and atom and averaged over about 0.1 eV, is highest (0.51) at −0.95 eV. Within 1.5 eV of the Fermi level it is lowest (0.12) at +1.40 eV."]}, "run_times": {"this_property": ["Our DFT code, r²SCAN single point with density of states (10 atoms, 324 k-points, 1,536-point k-mesh for the density of states): 24 s on 16 vCPUs (AMD EPYC)."]}}